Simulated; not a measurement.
{"formula": "CeIr2Si2", "space_group": "P4/nmm", "property": "plasma frequency and Fermi velocity", "method": {"name": "r²SCAN", "program": "The DFT code and BoltzTraP2 26.3.1", "known_error": "In our tests on 28 metals, its plasma frequencies missed the measured ones by 13% in the median and were mostly too high, most of all in the magnets Fe and FeSn, at 1.7 and 2.6 times the measured."}, "notes": ["BoltzTraP2 interpolated the bands from 180 irreducible k-points. The sums over the Fermi surface are at 300 K, without spin–orbit coupling. The plasma frequency is Drude's, unscreened. All electrons are taken to have one mean free path λ, which isn't calculated. Correlations that make electrons heavier are left out.", "These are the figures of the magnetic order that is given, and can change much with that order.", "Where Ce's 4f states lie at the Fermi level, their correlation can make the real velocity and plasma frequency far lower.", "The remaining notes are on the crystal's structure and ground state.", "r²SCAN leaves the 4f electron of trivalent Ce at the Fermi level, which can make an insulator a metal. A partly filled 4f shell has several states in r²SCAN, and a calculation can end in one that is up to 0.1 eV per atom above the lowest.", "r²SCAN can give a metal moments that are too large, or that the real one lacks, and can choose the wrong order."], "caution": "The crystal's structure or ground state is in some doubt; see the notes after the results.", "structure": {"origin_choice": 2, "cell": {"a": 4.157, "c": 9.859}, "sites": [["Ce", "2c", 0.25, 0.25, 0.2564], ["Ir", "2a", 0.75, 0.25, 0], ["Ir", "2c", 0.25, 0.25, 0.6274], ["Si", "2b", 0.75, 0.25, 0.5], ["Si", "2c", 0.25, 0.25, 0.8708]], "relaxed_in": "r²SCAN", "starting_structure": "a calculated one from the Materials Project"}, "values": {"plasma_frequency_eV": 3.08, "rms_fermi_velocity_1e5_m_per_s": 3.23, "resistivity_times_mean_free_path_1e-16_ohm_m2": 19.1, "lowest_plasma_frequency_eV": 1.02, "highest_plasma_frequency_eV": 3.7, "resistivity_times_mean_free_path_along_best_axis_1e-16_ohm_m2": 13.3, "resistivity_times_mean_free_path_along_worst_axis_1e-16_ohm_m2": 150}, "ground_state": {"method": "r²SCAN", "program": "dft", "energy_above_hull_meV_per_atom": 0, "magnetic_order": "antiferromagnetic", "kind_of_order_is_decided_in_this_method": false}, "notes_on_the_results": {"notes": ["The plasma frequency is 3.70 eV in the ab plane and 1.02 along c, with a root mean square of 3.08. On their own k-mesh, these sums have 0.59 states per eV and atom at the Fermi level.", "The resistivity times λ is 13.3 × 10⁻¹⁶ Ω m² in the ab plane and 150 along c, with a harmonic mean of 19.1.", "The remaining notes are on the crystal's structure and ground state.", "The magnetic order is undecided, since the lowest states are too close to rank with confidence."]}, "run_times": {"this_property": ["r²SCAN single point with band energies, 5 runs (20 atoms, 288 k-points, spin-polarised): from 52 s (bands at 40 k-points) to 3.2 min (bands at 320 k-points) on 16 vCPUs (AMD EPYC), summing to 9.3 min.", "BoltzTraP2, band interpolation and Boltzmann transport, 3 runs (20 atoms, 30 bands): from 5 s (180 irreducible k-points) to 6 s (84 irreducible k-points) on 4 vCPUs (Intel Xeon), summing to 17 s.", "Together these used 2.5 vCPU-hours."]}}